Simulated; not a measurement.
{"series": "Core levels of the products of the adsorption of InMe3 on Si(111)", "what_changes": "how the surface is ended", "about": "These values are gathered from the members' own records, and the series may have further members that aren't given here. A pair of members is compared in the methods that have both. The methods disagree on it if two put it in opposite orders, each by more than any stated margin, and it's otherwise too close to tell if one is within that margin. Signs are counted likewise. A percentage is null where the mean size is within the margin. Agreement between methods doesn't show that they're right.", "quantities": [{"quantity": "In 3d5/2 binding energy from the clean face's vacuum level, in eV", "methods_and_checks": ["Plane-wave PAW DFT in VASP 6.6.1, as the difference of total energies with and without a core hole, corrected on a surface for the hole's periodic images. Each functional takes the same structure, which r²SCAN+rVV10 in our DFT code relaxed, mostly from a learned potential's proposal. Each element's binding energies are tied to one measured line, so the functionals' agreement on their size shows little, and it's their changes between members that test them. The runs have a frozen core, and on our test molecules r²SCAN's 2p shifts of Al, Si, P and S were on average 6 to 7% larger than all-electron PySCF's, by up to 0.6 eV, and some metals' were off by as large a share or more. A small shift whose initial- and final-state parts nearly cancel can be off by a larger one. A member with unlike atoms of an element gives the sort that its note names. Unless the quantity names an element, that atom can be of another element from one member to the next, as the one that binds comes first. Outside metals each face has its own zero, its vacuum level, so a change of binding energy between faces includes that of their potentials, and spectra wouldn't show it as it stands. Members can differ in their site and coverage, and their own records have the known errors."], "members": [{"member": "bare Si(111), with adatoms and rest atoms (2×2)", "note": "3d5/2 of In in CH3In, bonded to C, and to 2 Si of the surface; its sort is unchecked against measurements", "r²SCAN": 448.63, "HSE06": 448.58, "PBEsol": 448.63}, {"member": "Si(111), with one Cl on each top Si atom", "note": "3d5/2 of In in C2H6In, bonded to 2 C, and to Cl of the surface; its sort is unchecked against measurements", "r²SCAN": 450.21, "HSE06": 450.23, "PBEsol": 450.12}, {"member": "Si(111), with one OH on each top Si atom", "note": "3d5/2 of In in C2H6In, bonded to 2 C, and to O of the surface; its own record has a doubt; its sort is unchecked against measurements. Its energy was slow to settle, probably as electrons drifted into a level that the hole pulls down, so every functional's value may include some or all of that transfer.", "HSE06": 450.27, "PBEsol": 450.11}]}, {"quantity": "shift from free InMe3's In bonded to 3 C, in eV", "methods_and_checks": ["Plane-wave PAW DFT in VASP 6.6.1, as the difference of total energies with and without a core hole, corrected on a surface for the hole's periodic images. Each functional takes the same structure, which r²SCAN+rVV10 in our DFT code relaxed, mostly from a learned potential's proposal. Each element's binding energies are tied to one measured line, so the functionals' agreement on their size shows little, and it's their changes between members that test them. The runs have a frozen core, and on our test molecules r²SCAN's 2p shifts of Al, Si, P and S were on average 6 to 7% larger than all-electron PySCF's, by up to 0.6 eV, and some metals' were off by as large a share or more. A small shift whose initial- and final-state parts nearly cancel can be off by a larger one. A member with unlike atoms of an element gives the sort that its note names. Unless the quantity names an element, that atom can be of another element from one member to the next, as the one that binds comes first. Outside metals each face has its own zero, its vacuum level, so a change of binding energy between faces includes that of their potentials, and spectra wouldn't show it as it stands. Members can differ in their site and coverage, and their own records have the known errors."], "members": [{"member": "bare Si(111), with adatoms and rest atoms (2×2)", "note": "3d5/2 of In in CH3In, bonded to C, and to 2 Si of the surface; counted from free InMe3's In bonded to 3 C; its sort is unchecked against measurements", "r²SCAN": -1.87, "HSE06": -1.91, "PBEsol": -1.88}, {"member": "Si(111), with one Cl on each top Si atom", "note": "3d5/2 of In in C2H6In, bonded to 2 C, and to Cl of the surface; counted from free InMe3's In bonded to 3 C; its sort is unchecked against measurements", "r²SCAN": -0.29, "HSE06": -0.26, "PBEsol": -0.38}, {"member": "Si(111), with one OH on each top Si atom", "note": "3d5/2 of In in C2H6In, bonded to 2 C, and to O of the surface; counted from free InMe3's In bonded to 3 C; its own record has a doubt; its sort is unchecked against measurements. Its energy was slow to settle, probably as electrons drifted into a level that the hole pulls down, so every functional's value may include some or all of that transfer.", "HSE06": -0.23, "PBEsol": -0.4}]}, {"quantity": "C 1s binding energy from the clean face's vacuum level, in eV", "methods_and_checks": ["Plane-wave PAW DFT in VASP 6.6.1, as the difference of total energies with and without a core hole, corrected on a surface for the hole's periodic images. Each functional takes the same structure, which r²SCAN+rVV10 in our DFT code relaxed, mostly from a learned potential's proposal. Each element's binding energies are tied to one measured line, so the functionals' agreement on their size shows little, and it's their changes between members that test them. The runs have a frozen core, and on our test molecules r²SCAN's 2p shifts of Al, Si, P and S were on average 6 to 7% larger than all-electron PySCF's, by up to 0.6 eV, and some metals' were off by as large a share or more. A small shift whose initial- and final-state parts nearly cancel can be off by a larger one. A member with unlike atoms of an element gives the sort that its note names. Unless the quantity names an element, that atom can be of another element from one member to the next, as the one that binds comes first. Outside metals each face has its own zero, its vacuum level, so a change of binding energy between faces includes that of their potentials, and spectra wouldn't show it as it stands. Members can differ in their site and coverage, and their own records have the known errors."], "members": [{"member": "bare Si(111), with adatoms and rest atoms (2×2)", "note": "1s of C in CH3, bonded to 3 H, and to Si of the surface; its sort is unchecked against measurements", "r²SCAN": 288.67, "HSE06": 288.63, "PBEsol": 288.7}, {"member": "Si(111), with one Cl on each top Si atom", "note": "1s of C in CH3, bonded to 3 H, and to Si of the surface; its sort is unchecked against measurements", "r²SCAN": 288.82, "HSE06": 288.87, "PBEsol": 288.8}, {"member": "Si(111), with one OH on each top Si atom", "note": "1s of C in CH3, bonded to 3 H, and to Si of the surface; its sort is unchecked against measurements", "r²SCAN": 288.46, "HSE06": 288.52, "PBEsol": 288.42}], "agreement": {"margin": 0.1, "all methods": {"on_each_member's_sign": {"agree": 3, "disagree": 0}, "on_each_pair's_order": {"agree": 2, "disagree": 0, "too_close_to_tell": 1}}, "HSE06 against r²SCAN": {"on_each_member's_sign": {"agree": 3, "disagree": 0}, "on_each_pair's_order": {"agree": 3, "disagree": 0}, "mean_difference": 0.0233, "mean_absolute_difference_as_percent_of_the_mean_size": 0.0, "mean_absolute_difference_in_changes_between_members_as_percent_of_their_mean_size": 27.8}, "PBEsol against r²SCAN": {"on_each_member's_sign": {"agree": 3, "disagree": 0}, "on_each_pair's_order": {"agree": 2, "disagree": 0, "too_close_to_tell": 1}, "mean_difference": -0.01, "mean_absolute_difference_as_percent_of_the_mean_size": 0.0, "mean_absolute_difference_in_changes_between_members_as_percent_of_their_mean_size": 19.4}}}, {"quantity": "shift from free InMe3's C bonded to 3 H and In, in eV", "methods_and_checks": ["Plane-wave PAW DFT in VASP 6.6.1, as the difference of total energies with and without a core hole, corrected on a surface for the hole's periodic images. Each functional takes the same structure, which r²SCAN+rVV10 in our DFT code relaxed, mostly from a learned potential's proposal. Each element's binding energies are tied to one measured line, so the functionals' agreement on their size shows little, and it's their changes between members that test them. The runs have a frozen core, and on our test molecules r²SCAN's 2p shifts of Al, Si, P and S were on average 6 to 7% larger than all-electron PySCF's, by up to 0.6 eV, and some metals' were off by as large a share or more. A small shift whose initial- and final-state parts nearly cancel can be off by a larger one. A member with unlike atoms of an element gives the sort that its note names. Unless the quantity names an element, that atom can be of another element from one member to the next, as the one that binds comes first. Outside metals each face has its own zero, its vacuum level, so a change of binding energy between faces includes that of their potentials, and spectra wouldn't show it as it stands. Members can differ in their site and coverage, and their own records have the known errors."], "members": [{"member": "bare Si(111), with adatoms and rest atoms (2×2)", "note": "1s of C in CH3, bonded to 3 H, and to Si of the surface; counted from free InMe3's C bonded to 3 H and In; its sort is unchecked against measurements", "r²SCAN": -0.68, "HSE06": -0.76, "PBEsol": -0.78}, {"member": "Si(111), with one Cl on each top Si atom", "note": "1s of C in CH3, bonded to 3 H, and to Si of the surface; counted from free InMe3's C bonded to 3 H and In; its sort is unchecked against measurements", "r²SCAN": -0.53, "HSE06": -0.52, "PBEsol": -0.67}, {"member": "Si(111), with one OH on each top Si atom", "note": "1s of C in CH3, bonded to 3 H, and to Si of the surface; counted from free InMe3's C bonded to 3 H and In; its sort is unchecked against measurements", "r²SCAN": -0.89, "HSE06": -0.86, "PBEsol": -1.05}], "agreement": {"margin": 0.1, "all methods": {"on_each_member's_sign": {"agree": 3, "disagree": 0}, "on_each_pair's_order": {"agree": 2, "disagree": 0, "too_close_to_tell": 1}}, "HSE06 against r²SCAN": {"on_each_member's_sign": {"agree": 3, "disagree": 0}, "on_each_pair's_order": {"agree": 2, "disagree": 0, "too_close_to_tell": 1}, "mean_difference": -0.0133, "mean_absolute_difference_as_percent_of_the_mean_size": 5.7, "mean_absolute_difference_in_changes_between_members_as_percent_of_their_mean_size": 30.6}, "PBEsol against r²SCAN": {"on_each_member's_sign": {"agree": 3, "disagree": 0}, "on_each_pair's_order": {"agree": 3, "disagree": 0}, "mean_difference": -0.133, "mean_absolute_difference_as_percent_of_the_mean_size": 19.0, "mean_absolute_difference_in_changes_between_members_as_percent_of_their_mean_size": 16.7}}}, {"quantity": "shift from the substrate's own line, of a surface atom that the species has changed, in eV", "methods_and_checks": ["Plane-wave PAW DFT in VASP 6.6.1, as the difference of total energies with and without a core hole, corrected on a surface for the hole's periodic images. Each functional takes the same structure, which r²SCAN+rVV10 in our DFT code relaxed, mostly from a learned potential's proposal. Each element's binding energies are tied to one measured line, so the functionals' agreement on their size shows little, and it's their changes between members that test them. The runs have a frozen core, and on our test molecules r²SCAN's 2p shifts of Al, Si, P and S were on average 6 to 7% larger than all-electron PySCF's, by up to 0.6 eV, and some metals' were off by as large a share or more. A small shift whose initial- and final-state parts nearly cancel can be off by a larger one. A member with unlike atoms of an element gives the sort that its note names. Unless the quantity names an element, that atom can be of another element from one member to the next, as the one that binds comes first. Outside metals each face has its own zero, its vacuum level, so a change of binding energy between faces includes that of their potentials, and spectra wouldn't show it as it stands. Members can differ in their site and coverage, and their own records have the known errors."], "members": [{"member": "bare Si(111), with adatoms and rest atoms (2×2)", "note": "2p3/2 of surface Si bonded to 3 Si, and to C of the species; its sort is unchecked against measurements", "r²SCAN": 0.06, "HSE06": 0.06, "PBEsol": 0.05}, {"member": "Si(111), with one Cl on each top Si atom", "note": "2p3/2 of surface Si bonded to 3 Si, and to C of the species; its sort is unchecked against measurements", "r²SCAN": 0.03, "HSE06": 0.0, "PBEsol": 0.0}, {"member": "Si(111), with one OH on each top Si atom", "note": "2p3/2 of surface Si bonded to 3 Si, and to C of the species; its sort is unchecked against measurements", "r²SCAN": 0.18, "HSE06": 0.15, "PBEsol": 0.12}], "agreement": {"margin": 0.1, "all methods": {"on_each_member's_sign": {"agree": 1, "disagree": 0, "too_close_to_tell": 2}, "on_each_pair's_order": {"agree": 1, "disagree": 0, "too_close_to_tell": 2}}, "HSE06 against r²SCAN": {"on_each_member's_sign": {"agree": 1, "disagree": 0, "too_close_to_tell": 2}, "on_each_pair's_order": {"agree": 1, "disagree": 0, "too_close_to_tell": 2}, "mean_difference": -0.02, "mean_absolute_difference_as_percent_of_the_mean_size": null, "mean_absolute_difference_in_changes_between_members_as_percent_of_their_mean_size": null}, "PBEsol against r²SCAN": {"on_each_member's_sign": {"agree": 1, "disagree": 0, "too_close_to_tell": 2}, "on_each_pair's_order": {"agree": 1, "disagree": 0, "too_close_to_tell": 2}, "mean_difference": -0.0333, "mean_absolute_difference_as_percent_of_the_mean_size": null, "mean_absolute_difference_in_changes_between_members_as_percent_of_their_mean_size": null}}}]}